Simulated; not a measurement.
{"formula": "CaCrGe3", "space_group": "P6_3/mmc", "property": "altermagnetism and spin splitting", "method": {"name": "r²SCAN", "program": "dft", "known_error": "Its classing of a given order agreed with a second analysis for all 137 antiferromagnets in our tests, and r²SCAN overstated the largest splitting by 40% in the one metal that we set against photoemission (Yang et al., arXiv:2405.12575)."}, "notes": ["The remaining notes are on the crystal's structure and ground state.", "r²SCAN puts the magnetic metals Cr, Fe and Co too low in energy beside many of their compounds, so one that has been made can seem unstable, most of all where that element is among its competing phases.", "r²SCAN can give a metal moments that are too large, or that the real one lacks, and can choose the wrong order."], "values": {"is_altermagnet": true, "largest_spin_moment_within_a_sphere_μB": 2.57, "wave_type": "g", "mean_splitting_in_the_top_1_eV_of_filled_states_eV": 0.064, "mean_splitting_in_the_bottom_1_eV_of_empty_states_eV": 0.083, "largest_splitting_in_those_filled_states_eV": 0.556, "largest_spin_polarisation_of_a_current_percent": 0, "is_clearly_below_other_sorts_of_order": null, "best_other_order_less_best_altermagnet_meV_per_magnetic_atom": 53}, "structure": {"cell": {"a": 6.145, "c": 5.761}, "sites": [["Ca", "2c", "1/3", "2/3", 0.25], ["Cr", "2a", 0, 0, 0], ["Ge", "6h", 0.8034, 0.6068, 0.25]], "relaxed_in": "r²SCAN", "starting_structure": "a calculated one from the Alexandria database"}, "ground_state": {"method": "r²SCAN", "program": "dft", "energy_above_hull_meV_per_atom": 10, "magnetic_order": "antiferromagnetic"}, "notes_on_the_results": {"notes": ["In the calculated order, spins are opposed in all of the Cr–Cr pairs at 2.88 Å. The real crystal's pattern can be another.", "It is an altermagnet, of g-wave type. No translation or inversion takes one spin's atoms to the other's, but a sixfold screw rotation does. So the two spins' bands are split, with a sign that changes across four surfaces through Γ. Of the orders that were searched, the best that isn't an altermagnet lies 53 meV per Cr higher. That compares the best order of each sort on the structure and k-points of the search's rougher runs, and so leaves out what each gains by relaxing. An order that alternates from cell to cell is no altermagnet. For each of the 3 distinct ways to double the cell, the one that is most like this order was also run, with no atom moved from this order's own relaxed structure. The lowest of those, which alternates across the (100) planes, lies 72 meV per Cr higher. The energy that is given for the best other order counts the lowest of the doubled cells too.", "The splittings leave out spin–orbit coupling, and are between each band and the same band of the other spin at its k-point. A mean splitting is over a mesh of 1,009 k-points that is skewed to keep off the planes where symmetry allows no splitting. The largest splitting found in the top 1 eV of the filled states is 0.56 eV, between −0.68 and −0.13 eV from the Fermi level, at a point near k = (0.23, 0, 0.24). Bands are paired in order of energy, which understates a splitting where they cross. By its symmetry, a current is unpolarised in every direction. Here k is in the reciprocal axes of the conventional cell."]}, "run_times": {"this_property": ["r²SCAN single point with band energies (10 atoms, 576 k-points, bands at 504 k-points, spin-polarised): 34 s on 16 vCPUs (Intel Xeon).", "r²SCAN single point (10 atoms, 288 k-points, spin-polarised): 39 s on 4 vCPUs (Intel Xeon).", "r²SCAN single point, 3 runs (20 atoms, 144 k-points, spin-polarised): 9 to 18 s each on 16 vCPUs, summing to 45 s.", "Together these used 24 vCPU-minutes."]}}